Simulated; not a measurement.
{"formula": "MgRh6Cu", "space_group": "C2/m", "property": "relaxed structure and formation energy", "method": {"name": "r²SCAN", "program": "dft", "known_error": "On alloys and other crystals with few anions or none in our tests, it missed measured formation enthalpies by 0.05 eV per atom and volumes by 1.5% on average. Its competing phases and elements may have used any of our builds. Put on one zero, their energies agreed within 0.13 meV per atom in nine of ten, but about one magnetic run in fifty ended in another state."}, "notes": ["A learned potential took the relaxation's first steps, and DFT finished it. No distortion of lower symmetry was looked for, except any that an order of spins or orbitals brings, so the crystal may be unstable against one.", "The hull is built from a list of measured and predicted phases of these elements, in the same method. Most of those were relaxed by a learned potential and then loosely by DFT, which in a few left the potential's cell as it was.", "In our tests the cohesive energies of 22 transition metals missed by 0.4 eV per atom on average, and a compound carries its elements' errors in proportion.", "The states at the Fermi level are averaged over about 0.1 eV.", "A label such as Rh1 counts that element's sites, in the structure's order.", "The formation energy is relative to hcp Mg, fcc Rh and fcc Cu.", "Our list of phases has no other structure of this formula, so none was compared."], "structure": {"cell": {"a": 8.513, "b": 3.785, "c": 7.591, "beta": 116.51}, "sites": [["Mg", "2a", 0, 0, 0], ["Rh", "4i", 0.2484, 0, 0.8714], ["Rh", "4i", 0.2511, 0, 0.3773], ["Rh", "4i", 0.4991, 0, 0.2555], ["Cu", "2c", 0, 0, 0.5]], "relaxed_in": "r²SCAN", "before_relaxation": {"source": "a calculated one from the Alexandria database", "space_group": "C2/m", "cell": {"a": 8.622, "b": 3.836, "c": 7.672, "beta": 116.48}, "sites": [["Mg", "2a", 0, 0, 0], ["Rh", "4i", 0.2488, 0, 0.8717], ["Rh", "4i", 0.2509, 0, 0.3771], ["Rh", "4i", 0.499, 0, 0.2552], ["Cu", "2c", 0, 0, 0.5]]}}, "values": {"formation_energy_eV_per_atom": -0.099, "energy_above_hull_meV_per_atom": 47, "cohesive_energy_eV_per_atom": 4.88, "band_gap_eV": 0.0, "states_at_fermi_level_per_eV_per_atom": 0.88, "unenhanced_sommerfeld_coefficient_mJ_per_K2_per_mol_of_atoms": 2.08, "density_g_per_cm3": 10.7, "volume_Å3_per_atom": 13.68, "magnetic_order": "none", "dimensions_of_bonding": 3, "is_polar": false, "nearest_neighbours_Å": {"Rh–Cu": 2.65, "Rh–Rh": 2.65, "Mg–Rh": 2.69}, "neighbours": {"Mg": "12 Rh (4 at 2.69, 4 at 2.70 and 4 at 2.71 Å) [cuboctahedron]", "Rh1": "1 Cu at 2.66 Å, 8 Rh at 2.67 to 2.74 Å and 3 Mg (2 at 2.69 and 1 at 2.70 Å) [cuboctahedron]", "Rh2": "8 Rh at 2.65 to 2.70 Å, 3 Cu (2 at 2.68 and 1 at 2.69 Å) and 1 Mg at 2.70 Å [cuboctahedron]", "Rh3": "8 Rh at 2.65 to 2.74 Å, 2 Cu at 2.65 Å and 2 Mg at 2.71 Å [cuboctahedron]", "Cu": "12 Rh at 2.65 to 2.69 Å [cuboctahedron]"}, "shortest_distances_of_other_pairs_Å": {"Mg–Mg": 3.78, "Cu–Cu": 3.78, "Mg–Cu": 3.8}, "lowest_mixture_of_other_formulas": [{"formula": "MgRh7", "space_group": "Fm-3m", "share_of_atoms": 0.75, "formation_energy_eV_per_atom": -0.15, "structure_is_from": "Alexandria"}, {"formula": "MgRh3", "space_group": "Imm2", "share_of_atoms": 0.125, "formation_energy_eV_per_atom": -0.267, "structure_is_from": "the Materials Project"}, {"formula": "Cu", "share_of_atoms": 0.125}], "energy_above_that_mixture_meV_per_atom": 47}, "notes_on_the_results": {"notes": ["No lower state came from starting with parallel or opposed spins."]}, "run_times": {"relaxation_and_ground_state": ["The learned potential PET-MAD, first guess at the structure, which DFT may not use (8 atoms): 9 s on 4 vCPUs (AMD EPYC).", "r²SCAN single point, 15 runs (8 atoms): from 10 s (288 k-points, light settings) to 40 s (288 k-points, spin-polarised, light settings) on 4 vCPUs (Intel Xeon), summing to 6.0 min.", "r²SCAN single point, 3 runs: from 11 s (8 atoms, 882 k-points) to 38 s (16 atoms, 144 k-points, spin-polarised, light settings) on 16 vCPUs (Intel Xeon), summing to 70 s.", "r²SCAN relaxation (8 atoms, 400 k-points, 6 steps): 16 s on 16 vCPUs (Intel Xeon).", "r²SCAN single point with band energies (8 atoms, 432 k-points, bands at 588 k-points): 15 s on 16 vCPUs (Intel Xeon).", "Together these used 52 vCPU-minutes."]}}